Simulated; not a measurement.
{"formula": "LaScF6", "space_group": "Fm-3m", "property": "surface energy and band edges", "of": {"face": "(1 1 1)", "termination": "half a plane of La, with 3 F at 1.35 Å beneath it as cut"}, "method": {"name": "r²SCAN on a slab", "program": "dft"}, "notes": ["The cut leaves half of one plane on each side, and a face that ends in a whole plane can have very different values.", "The cut breaks 9.1 La–F (2.34 Å) bonds per nm², for the two new faces together.", "The slab is bare and stoichiometric. A learned potential (PET-OMat) chose its cut and starting positions, from which r²SCAN relaxed it, with its middle held.", "The remaining notes are on the crystal's structure and ground state.", "The gap of a halide in r²SCAN is typically 25 to 35% too narrow, by our tests."], "caution": "Some of these results are doubtful; see the notes after them.", "structure": {"cell": {"a": 8.708}, "sites": [["La", "4a", 0, 0, 0], ["Sc", "4b", 0.5, 0.5, 0.5], ["F", "24e", 0.2682, 0, 0]], "relaxed_in": "r²SCAN", "starting_structure": "a calculated one from the Alexandria database", "slab": {"atoms": 48, "thickness_A": 15.1, "surface_cell": {"a": 6.16, "b": 10.67, "gamma": 90.0}}}, "values": {"surface_energy_J_per_m2": null, "ionisation_energy_eV": null, "electron_affinity_eV": null}, "ground_state": {"method": "r²SCAN", "program": "dft", "energy_above_hull_meV_per_atom": 98, "magnetic_order": "none"}, "notes_on_the_results": {"notes": ["More than 3.5 Å below the face, neighbouring atoms move 0.9 Å against each other as the slab relaxes, so it may no longer be a piece of this crystal. So its figures are unreliable, and none is given as a value."], "on_the_method": {"known_error": "None applies, since it gives no value."}}, "run_times": {"this_property": ["The learned potential PET-OMat, first guess at the structure, which DFT may not use (8 atoms): 10 s on 4 vCPUs (AMD EPYC).", "The learned potential PET-OMat, screening and relaxations of candidate slabs, 3 runs (at most 128 atoms): from 2.8 min (1 face) to 8.9 min (7 faces) on 16 vCPUs (AMD EPYC), summing to 16 min.", "r²SCAN relaxation in a fixed cell, 11 runs (cell with vacuum): from 11 s (40 atoms, 9 k-points, 5 steps) to 3.0 min (64 atoms, 6 k-points, 14 steps) on 16 vCPUs (Intel Xeon), summing to 9.4 min.", "r²SCAN single point, 13 runs: from 8 s (8 atoms, 96 k-points) to 66 s (40 atoms, 16 k-points, cell with vacuum) on 4 vCPUs (Intel Xeon), summing to 6.0 min.", "r²SCAN single point, 6 runs (cell with vacuum): from 14 s (48 atoms, 8 k-points) to 47 s (64 atoms, 8 k-points) on 16 vCPUs (Intel Xeon), summing to 2.7 min.", "r²SCAN single point with band energies, 5 runs (cell with vacuum): from 26 s (48 atoms, 12 k-points, bands at 16 k-points) to 2.9 min (64 atoms, 8 k-points, bands at 17 k-points) on 16 vCPUs (Intel Xeon), summing to 4.8 min.", "r²SCAN single point with band energies, 2 runs (8 atoms, bands at 1 k-point): 4 s (3×3×3 k-mesh) and 4 s (4×4×4 k-mesh) on 4 vCPUs (Intel Xeon).", "HSE06 single point, 5 runs: from 9 s (8 atoms, 3×3×3 k-mesh) to 68 s (24 atoms, 4 k-points, cell with vacuum) on 16 vCPUs (Intel Xeon), summing to 2.8 min.", "Together these used 9.9 vCPU-hours.", "These runs were for 6 cuts of its faces together."]}}